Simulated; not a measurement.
{"formula": "Ba2InIrO6", "space_group": "C2/m", "property": "refractive index and optical absorption", "method": {"name": "r²SCAN by independent particles, moved to HSE06's gap, without excitons, local fields, phonons or spin–orbit coupling", "program": "dft", "known_error": "In our test on PbTe, whose gap spin–orbit coupling nearly closes, this method falsely made it a solar cell of 28% efficiency."}, "notes": ["Spin–orbit coupling, which is left out, may change the gap and this spectrum.", "The onsets share the error of HSE06's gap. In our one test on a magnet of a 4d or 5d metal HSE06's gap was about 2 eV wider than the measured one, and in 44 magnetic insulators of 3d metals it missed by 0.7 eV on average.", "Coordinates of k are in the reciprocal axes of the conventional cell.", "The remaining notes are on the crystal's structure and ground state.", "A real form can lie above another if it is made at high pressure or temperature. DFT can also misrank two forms, as r²SCAN puts rutile above anatase, and hcp Co above bcc.", "With spin–orbit coupling a gap in r²SCAN is usually too narrow, so it needn't be nearer the real one than the gap without.", "The magnetic orders were compared without spin–orbit coupling, which is strong on Ir, and can change which is lowest.", "r²SCAN can choose the wrong magnetic order, or give one to a crystal that really has none."], "caution": "Some of these results are doubtful; see the notes after them.", "values": {"refractive_index_at_long_wavelengths": 2.81, "electronic_permittivity": 7.9, "refractive_index_at_589_nm": 1.55, "refractive_index_at_589_nm_by_polarisation": {"at 19° from c": 1.16, "along b": 1.66, "at 19° from a": 1.75}, "birefringence_at_long_wavelengths": 0.433, "birefringence_at_589_nm": 0.585, "abbe_number": null, "onset_of_direct_absorption_at_1_per_μm_eV": 1.23, "onset_above_band_gap_eV": 0.02, "onset_of_direct_absorption_at_10_per_μm_eV": 1.32, "direct_absorption_at_589_nm_per_μm": 0.085, "efficiency_of_an_ideal_solar_cell_0.5_μm_thick_by_direct_absorption_percent": 23.0}, "structure": {"cell": {"a": 10.168, "b": 5.855, "c": 14.577, "beta": 90.35}, "sites": [["Ba", "4i", 0.0037, 0, 0.758], ["Ba", "4i", 0.3327, 0, 0.9085], ["Ba", "4i", 0.3412, 0, 0.5999], ["In", "2a", 0, 0, 0], ["In", "4i", 0.325, 0, 0.3513], ["Ir", "2c", 0, 0, 0.5], ["Ir", "4i", 0.3354, 0, 0.1587], ["O", "4i", 0.1304, 0, 0.3994], ["O", "4i", 0.1779, 0, 0.0791], ["O", "4i", 0.4843, 0, 0.2492], ["O", "8j", 0.0796, 0.2578, 0.9131], ["O", "8j", 0.1021, 0.2384, 0.5626], ["O", "8j", 0.2435, 0.2682, 0.7597]], "relaxed_in": "r²SCAN", "starting_structure": "a measured one from the Crystallography Open Database"}, "ground_state": {"method": "r²SCAN", "program": "dft", "energy_above_hull_meV_per_atom": 16, "magnetic_order": "ferromagnetic"}, "notes_on_the_results": {"notes": ["Spin–orbit coupling takes much of r²SCAN's gap, so this spectrum, which lacks it, may be far from the real one.", "Every transition is moved up by 1.05 eV, which makes the least direct gap 1.23 eV, as in HSE06. That is also its band gap, to within 0.02 eV.", "The transition across r²SCAN's least direct gap, at a point near k = (0.89, 0, −0.22), is forbidden or nearly so: its Kane energy 2|p|²/m is under 0.01 eV. The first transition at that point whose mean Kane energy is 1 eV or more lies 2.44 eV higher. But absorption is strong just above that gap, so the transition across the least direct gap doesn't describe the edge.", "The polarisations' onsets lie close together: their spread, from where one reaches 1 per μm to where all do, is 0.01 eV.", "Up to 8 eV, the mean ε₂, smoothed, has peaks of 18 at 1.5 eV and 4.6 at 3.8 eV.", "Light of 589 nm lies above the direct gap, so the index there is the real part of a complex one, which we haven't tested and which can change fast with the wavelength. The mean index rises by 1.5391 from 656 to 486 nm, for an Abbe number of 0.4, which doesn't count, since the crystal absorbs at or near those wavelengths.", "Sunlight (AM1.5G) offers 39.5 mA/cm² above the band gap of 1.21 eV, of which a film 500 nm thick on a mirror, with no reflection at its front, absorbs 27.6. With only the radiative loss of a perfect absorber with that gap, a film's efficiency would be 23.0%. That is as uncertain as the absorption near the edge.", "The shift exceeds the gap that it corrects, so the strength of the absorption near the edge is uncertain. Where that absorption is strong, the index is uncertain too, even at long wavelengths. In a magnet one shift for all transitions is crude, and those within an ion's own shell, which colour many such crystals, are missing. If p, d or f levels of Ir form a band edge, spin–orbit coupling mixes them, which can brighten a weak or forbidden transition, though not one that parity forbids.", "HSE06 can hold up moments and open a false gap in a compound of a 4d or 5d metal that is really a metal, as many ruthenates and molybdates are.", "The remaining notes are on the crystal's structure and ground state.", "The crystal's relaxation began in space group P-3m1 with 30 atoms in the primitive cell, and didn't keep that symmetry.", "The crystal lies 16 meV per atom above another structure of this formula, one from Alexandria in space group Fm-3m.", "Without a U, the gap in r²SCAN of a compound with moments on an open d shell can be several times too narrow.", "By the formula's charges, its Ir has four 5d electrons, and in an octahedron spin–orbit coupling usually leaves such an ion with no moment (J = 0). So the real crystal may well have no moments on Ir, and no order of them. In our tests K₂OsBr₆ and Ba₂YIrO₆ kept their moments even with the coupling, though both are really non-magnetic (Warzanowski et al., doi:10.1103/PhysRevB.108.125120, 2023; and Hammerath et al., arXiv:1707.06027, 2017)."]}, "run_times": {"this_property": ["HSE06 single point with band energies (30 atoms, 24 k-points, bands at 3 k-points, spin-polarised): 94 s on 16 vCPUs (AMD EPYC).", "r²SCAN single point with independent-particle optics, 2 runs (30 atoms, 120 k-points, spin-polarised): 2.0 min (1 k-point for the optics, 80 empty bands) and 44 min (137 empty bands) on 16 vCPUs (AMD EPYC).", "Together these used 13 vCPU-hours."]}}